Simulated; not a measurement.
{"formula": "LuFe2Si2", "space_group": "I4/mmm", "property": "surface energy and work function", "of": {"face": "(0 0 1)", "termination": "half a plane of Lu, with Si at 1.17 Å beneath it as cut"}, "method": {"name": "r²SCAN on a slab", "program": "dft", "known_error": "In our r²SCAN tests on four faces of Fe and Ni, work functions were 0.25 to 1.0 eV too low, and Fe's mean surface energy matched measurement; other magnets' are untested."}, "notes": ["The slab was started in the crystal's magnetic order, and no other was tried at the face.", "The surface stress is rough: in our test on one face of a metal, it went from 0.8 to 1.9 N/m with the mesh and the thickness.", "The moments are sizes, for each element's outermost atoms, however deep those lie. Each is within a sphere whose radius is about 0.4 of its atom's shortest bond, so a change in that bond at the face changes the value by that alone.", "The cut leaves half of one plane on each side, and a face that ends in a whole plane can have very different values.", "The cut breaks 27.9 Lu–Fe (3.22 Å), 27.9 Lu–Si (2.92 Å) and 7.0 Si–Si (2.34 Å) bonds per nm², for the two new faces together.", "The slab is bare and stoichiometric. A learned potential (PET-OMat) chose its cut and starting positions, from which r²SCAN relaxed it. A reconstruction may have been missed, and no other thickness was tried.", "The remaining notes are on the crystal's structure and ground state.", "r²SCAN can give a metal moments that are too large, or that the real one lacks, and can choose the wrong order."], "caution": "The crystal's structure or ground state is in some doubt; see the notes after the results.", "structure": {"cell": {"a": 3.788, "c": 10.427}, "sites": [["Lu", "2a", 0, 0, 0], ["Fe", "4d", 0, 0.5, 0.25], ["Si", "4e", 0, 0, 0.388]], "relaxed_in": "r²SCAN", "starting_structure": "a calculated one from the Materials Project", "slab": {"atoms": 30, "thickness_A": 15.6, "surface_cell": {"a": 5.36, "b": 5.36, "gamma": 90.0}}}, "values": {"surface_energy_J_per_m2": 2.22, "work_function_eV": 2.89, "tensile_surface_stress_averaged_over_directions_N_per_m": 1.9, "outer_atoms_move_out_from_slab_middle_A": {"Lu": -0.3}, "moment_within_spheres_of_topmost_atoms_μB": {"Fe": 2.47}, "their_moment_within_spheres_in_the_crystal_μB": {"Fe": 2.55}}, "ground_state": {"method": "r²SCAN", "program": "dft", "energy_above_hull_meV_per_atom": 0, "magnetic_order": "ferromagnetic"}, "notes_on_the_results": {"notes": ["Another cut of this face gives 2.08 J/m², as the mean of its two sides.", "The remaining notes are on the crystal's structure and ground state.", "Learned potentials relaxed some other structures of this formula and put them higher, and DFT didn't calculate them, so one may still be lower."]}, "run_times": {"this_property": ["The learned potential PET-OMat, first guess at the structure, which DFT may not use (5 atoms): 10 s on 4 vCPUs (AMD EPYC).", "The learned potential PET-OMat, screening and relaxations of candidate slabs, 3 runs (at most 96 atoms): from 32 s (1 face) to 1.8 min (12 faces) on 16 vCPUs (Intel Xeon), summing to 3.3 min.", "r²SCAN relaxation in a fixed cell, 5 runs (spin-polarised, cell with vacuum): from 55 s (15 atoms, 100 k-points, 5 steps) to 3.1 min (30 atoms, 40 k-points, 7 steps) on 16 vCPUs, summing to 8.6 min.", "r²SCAN single point, 9 runs (spin-polarised): from 23 s (5 atoms, 2,925 k-points) to 2.4 min (30 atoms, 121 k-points, cell with vacuum) on 16 vCPUs, summing to 9.8 min.", "r²SCAN single point (5 atoms, 2,730 k-points, spin-polarised): 2.3 min on 4 vCPUs (Intel Xeon).", "Together these used 5.9 vCPU-hours.", "These runs were for 5 cuts of its faces together."]}}